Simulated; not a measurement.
{"formula": "C8H2O3Cl2", "space_group": "C2/c", "property": "electric field gradients and quadrupole couplings", "method": {"name": "r²SCAN+rVV10", "program": "dft", "known_error": "In our tests on 74 crystals, 83 quadrupole couplings of various elements lay typically 10% from the measured ones, and within 25% four times in five, though small ones can be far off."}, "notes": ["The gradients are for atoms at rest. Vzz is the tensor's principal value of largest size. A coupling is the size of eQVzz/h, for the isotope's tabulated quadrupole moment Q (Stone, IAEA, INDC(NDS)-0833, 2021). A site's number counts its element's sites in the structure's order.", "Our tests had no ²H. Where water or a CH₃, NH₃ or NH₄ group turns, a measured coupling is an average, and can be far smaller.", "The remaining notes are on the crystal's structure and ground state.", "In a crystal of molecules, the gap in r²SCAN+rVV10 was typically 35 to 45% narrower than by G₀W₀ in our tests."], "structure": {"cell": {"a": 11.602, "b": 8.867, "c": 7.182, "beta": 90.82}, "sites": [["C", "8f", 0.0538, 0.2337, 0.2939], ["C", "8f", 0.0557, 0.4998, 0.7908], ["C", "8f", 0.0866, 0.0761, 0.3274], ["C", "8f", 0.1115, 0.3657, 0.3364], ["H", "8f", 0.196, 0.3681, 0.4026], ["O", "4e", 0, -0.0141, 0.25], ["O", "8f", 0.1675, 0.0207, 0.407], ["Cl", "8f", 0.1237, 0.3321, 0.8368]], "relaxed_in": "r²SCAN+rVV10", "starting_structure": "a measured one from the Crystallography Open Database"}, "values": {"sites": {"C1": {"Vzz_1e21_V_per_m2": 2.08, "asymmetry": 0.75}, "C2": {"Vzz_1e21_V_per_m2": -2.9, "asymmetry": 0.49}, "C3": {"Vzz_1e21_V_per_m2": -3.77, "asymmetry": 0.64}, "C4": {"Vzz_1e21_V_per_m2": 3.09, "asymmetry": 0.38}, "H": {"Vzz_1e21_V_per_m2": 2.74, "asymmetry": 0.06, "isotope": "2H", "quadrupole_coupling_size_MHz": 0.189, "highest_NQR_line_MHz": 0.145}, "O1": {"Vzz_1e21_V_per_m2": 13.1, "asymmetry": 0.32, "isotope": "17O", "quadrupole_coupling_size_MHz": 8.08, "highest_NQR_line_MHz": 2.38}, "O2": {"Vzz_1e21_V_per_m2": -15.1, "asymmetry": 0.17, "isotope": "17O", "quadrupole_coupling_size_MHz": 9.34, "highest_NQR_line_MHz": 2.79}, "Cl": {"Vzz_1e21_V_per_m2": 36.9, "asymmetry": 0.25, "Vzz_axis": "towards a neighbouring C", "isotope": "35Cl", "quadrupole_coupling_size_MHz": 73.0, "highest_NQR_line_MHz": 36.8}}}, "ground_state": {"method": "r²SCAN+rVV10", "program": "dft", "energy_above_hull_meV_per_atom": 218, "magnetic_order": "none"}, "notes_on_the_results": {"notes": ["By Löwdin's projections, Cl's p orbital along the axis of Vzz holds 1.24 electrons, and the two across it 1.92 each on average. These counts move charge from anions to cations, so they compare only between sites with like neighbours, and to about 0.03 electron. In our tests such counts followed large changes of a gradient, but not always those of about 10%.", "The remaining notes are on the crystal's structure and ground state.", "Its volume ends 8% smaller than in the measured structure from which it began. The calculation leaves out thermal and zero-point expansion."]}, "run_times": {"this_property": ["r²SCAN+rVV10 single point with electric field gradients (30 atoms, 128 k-points): 12 s on 16 vCPUs (AMD EPYC).", "r²SCAN+rVV10 single point (30 atoms, 128 k-points): 21 s on 16 vCPUs (AMD EPYC).", "Together these used 8.8 vCPU-minutes."]}}